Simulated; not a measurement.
{"formula": "Y4Zr2In3N3", "space_group": "C2/c", "property": "orbital make-up of the electronic states", "method": {"name": "r²SCAN, with Löwdin's projections of the states", "program": "our DFT code", "known_error": "In our tests on 61 crystals, our DFT code and VASP agreed within 0.05 eV on a centre and 1 point on a share nine times in ten, but another choice of orbitals often changes a share by 10 to 60% of itself, and typically moves a centre by 0.1 eV, or by 0.3 for an early metal's d and 0.7 for a metal's p."}, "notes": ["Our DFT code projects the states on free atoms' orbitals, made orthogonal by Löwdin's method, and our own script averages over energy, so counts and shares are approximate.", "A shell's centre is the mean energy of the middle 80% of its filled states, over all its element's atoms, and its marks are the means around their 10% and 90% points. Its count includes its share of the bonds, so a formally empty shell has one too.", "What a shell has below the lowest energy that is counted, as in the 2s bands of N, O and F, is left out, so its count can be short.", "Energies are from the Fermi level, and states are counted down to −12 eV, or −17 for In 5s. A shell may have gaps between its marks, so its centre is a mean and needn't be a level. Weight in a distant band can pull a mark far out, and the centre too.", "Densities of states are of both spins, and are converged to about 5%, except beside narrow peaks and in dips. Those at the Fermi level are averaged over about 0.1 eV, so beside a steep edge they take in its tail.", "The rest of the states lies in shells that aren't named, such as most elements' outer s, or in no orbital, as between the atoms. Most metals' empty p shells aren't projected on, so their neighbours' counts and shares take in part of that weight.", "The d shell of Y is wide enough to take in part of the neighbours' states, so its weight in the filled states and at the Fermi level can be too high.", "These states are calculated without spin–orbit coupling, which would split In 5p."], "values": {"filled_shells": {"Y 4d": {"electrons_per_atom": 1.8, "centre_eV": -2.3, "lower_mark_eV": -4.9, "upper_mark_eV": -0.3}, "Zr 4d": {"electrons_per_atom": 2.6, "centre_eV": -2.36, "lower_mark_eV": -4.8, "upper_mark_eV": -0.3}, "In 5s": {"electrons_per_atom": 1.2, "centre_eV": -5.25, "lower_mark_eV": -7.6, "upper_mark_eV": -2.4}, "In 5p": {"electrons_per_atom": 2.2, "centre_eV": -1.99, "lower_mark_eV": -5.8, "upper_mark_eV": -0.6}, "N 2p": {"electrons_per_atom": 4.1, "centre_eV": -4.16, "lower_mark_eV": -4.9, "upper_mark_eV": -3.4}}, "states_at_the_fermi_level_per_eV_per_atom": 0.45, "mean_states_per_eV_per_atom_in_ranges_from_the_fermi_level": {"−1.5 to 0 eV": 0.58, "−0.3 to 0 eV": 0.42, "0 to 0.3 eV": 0.33, "0 to 1.5 eV": 0.36}, "shares_at_the_fermi_level_percent": {"Y 4d": 41, "Zr 4d": 30, "In 5p": 19, "N 2p": 4, "In 5s": 2, "the rest": 4}, "states_at_the_fermi_level_per_eV_per_atom_of_its_element": {"Y 4d": 0.55, "Zr 4d": 0.8, "In 5s": 0.034, "In 5p": 0.34, "N 2p": 0.072}}, "structure": {"cell": {"a": 10.391, "b": 6.003, "c": 15.641, "beta": 102.92}, "sites": [["Y", "8f", 0.113, 0.0787, 0.0882], ["Y", "8f", 0.2181, 0.0862, 0.4118], ["Zr", "8f", 0.0602, 0.4145, 0.9247], ["In", "4e", 0, 0.8785, 0.25], ["In", "8f", 0.1477, 0.4353, 0.2488], ["N", "4c", 0.25, 0.25, 0], ["N", "8f", 0.0794, 0.2615, 0.5]], "relaxed_in": "r²SCAN", "starting_structure": "a calculated one from the Open Quantum Materials Database"}, "ground_state": {"method": "r²SCAN", "program": "our DFT code", "energy_above_hull_meV_per_atom": 77, "magnetic_order": "none"}, "notes_on_the_results": {"notes": ["Within 1.5 eV of the Fermi level the density of states, per eV and atom and averaged over about 0.1 eV, is highest (1.07) at −0.85 eV. It stays above half of that from −1.23 to −0.58 eV. Within 1.5 eV of the Fermi level it is lowest (0.26) at +0.55 eV."]}, "run_times": {"this_property": ["Our DFT code, r²SCAN single point with density of states (24 atoms, 7×7×7 k-mesh, 13×13×13 k-mesh for the density of states): 6.8 min on 16 vCPUs (Intel Xeon)."]}}